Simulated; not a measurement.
{"formula": "FeNi", "space_group": "P4/mmm", "property": "electric field gradients and quadrupole couplings", "method": {"name": "r²SCAN", "program": "our DFT code", "known_error": "In our tests on 74 crystals, none a known magnet or with a U, 83 quadrupole couplings lay typically 10% from the measured ones, but small ones can be far off, and in four salts with nearly degenerate d orbitals Fe's Mössbauer splittings were mostly 1.6 to 3 times too large."}, "notes": ["The gradients are for atoms at rest. Vzz is the tensor's principal value of largest size. A coupling is the size of eQVzz/h, for the isotope's tabulated quadrupole moment Q (Stone, IAEA, INDC(NDS)-0833, 2021).", "The gradient at Ni is less sure than the known error says. In our repeats of gradients over 0.3 × 10²¹ V/m² that passed our other checks, our DFT code's and VASP's sizes differed by over a quarter at 17 of 48 sites of Ni and 12 of 44 of Ir, against 4% of all others.", "The gradients are those of the magnetic state, whose order, uneven filling of the orbitals or slight distortion can give a site a gradient or an asymmetry that the structure's symmetry forbids. Where it makes a site's atoms differ, the largest is given. An NQR line leaves out the hyperfine field of that order, which would split it.", "The remaining notes are on the crystal's structure and ground state.", "r²SCAN can give a metal moments that are too large, or that the real one lacks, and can choose the wrong order."], "caution": "Some of these results are doubtful; see the notes after them.", "values": {"sites": {"Fe": {"Vzz_1e21_V_per_m2": 3.05, "asymmetry": 0.0}, "Ni": {"Vzz_1e21_V_per_m2": -0.85, "asymmetry": 0.0, "Vzz_axis": "along c", "isotope": "61Ni", "quadrupole_coupling_size_MHz": 3.32, "highest_NQR_line_MHz": 1.66}}}, "structure": {"cell": {"a": 2.513, "c": 3.533}, "sites": [["Fe", "1a", 0, 0, 0], ["Ni", "1d", 0.5, 0.5, 0.5]], "relaxed_in": "r²SCAN", "starting_structure": "a measured one from the Crystallography Open Database"}, "ground_state": {"method": "r²SCAN", "program": "our DFT code", "energy_above_hull_meV_per_atom": 0, "magnetic_order": "ferromagnetic"}, "notes_on_the_results": {"notes": ["By Löwdin's projections, Ni's d orbitals hold 8.82 electrons, and dxy + dx²−y² − (dxz + dyz)/2 − dz² is −0.02, with z along the axis of Vzz. These counts move charge from anions to cations, so they compare only between sites with like neighbours, and to about 0.03 electron. A positive imbalance makes Vzz more positive, but uneven p orbitals, which aren't counted, often outweigh it.", "At Fe, a coarser mesh of k-points may change the gradient by up to a quarter, or by 0.04 × 10²¹ V/m² where it is small."]}, "run_times": {"this_property": ["Our DFT code, r²SCAN single point with electric field gradients (2 atoms, 42,284 k-points, spin-polarised): 42 s on 16 vCPUs (AMD EPYC).", "Our DFT code, r²SCAN single point with electric field gradients (2 atoms, 16,384 k-points, spin-polarised): 40 s on 4 vCPUs (AMD EPYC).", "Our DFT code, r²SCAN single point (2 atoms, 8,788 k-points, spin-polarised): 41 s on 4 vCPUs (Intel Xeon).", "Together these used 17 vCPU-minutes."]}}